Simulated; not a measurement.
{"formula": "MnAgZn3", "space_group": "Cmcm", "property": "relaxed structure and formation energy", "method": {"name": "r²SCAN", "program": "dft", "known_error": "On magnetic metals in our tests, it missed measured formation enthalpies by 0.08 eV per atom and volumes by 2% on average. Its competing phases and elements may have used any of our builds. Put on one zero, their energies agreed within 0.13 meV per atom in nine of ten, but about one magnetic run in fifty ended in another state."}, "notes": ["A learned potential took the relaxation's first steps, and DFT finished it. No distortion of lower symmetry was looked for, except any that an order of spins or orbitals brings, so the crystal may be unstable against one.", "The hull is built from a list of measured and predicted phases of these elements, in the same method. Most of those were relaxed by a learned potential and then loosely by DFT, which in a few left the potential's cell as it was.", "In our tests the cohesive energies of 22 transition metals missed by 0.4 eV per atom on average, and a compound carries its elements' errors in proportion.", "The states at the Fermi level are averaged over about 0.1 eV.", "A label such as Zn1 counts that element's sites, in the structure's order.", "The formation energy is relative to antiferromagnetic δ-Mn (lower in r²SCAN than its usual form), fcc Ag and hcp Zn.", "Our list of phases has no other structure of this formula, so none was compared.", "r²SCAN can give a metal moments that are too large, or that the real one lacks, and can choose the wrong order."], "values": {"formation_energy_eV_per_atom": -0.076, "energy_above_hull_meV_per_atom": 7, "cohesive_energy_eV_per_atom": 2.18, "band_gap_eV": 0.0, "states_at_fermi_level_per_eV_per_atom": 0.23, "unenhanced_sommerfeld_coefficient_mJ_per_K2_per_mol_of_atoms": 0.55, "density_g_per_cm3": 8.02, "volume_Å3_per_atom": 14.86, "magnetic_order": "antiferromagnetic", "kind_of_order_is_decided_in_this_method": true, "net_moment_μB_per_formula_unit": 0.0, "dimensions_of_bonding": 3, "is_polar": false, "nearest_neighbours_Å": {"Zn–Zn": 2.43, "Ag–Zn": 2.69, "Mn–Mn": 2.8}, "neighbours": {"Mn": "2 Mn at 2.80 Å and 12 Zn at 2.80 to 2.85 Å", "Ag": "7 Zn (1 at 2.69, 4 at 2.78 and 2 at 2.80 Å) and 6 Ag (2 at 2.80 and 4 at 3.00 Å)", "Zn1": "5 Zn (1 at 2.43, 2 at 2.50 and 2 at 2.80 Å), 2 Ag at 2.80 Å and 4 Mn at 2.80 Å", "Zn2": "5 Zn (3 at 2.43 and 2 at 2.80 Å) and 6 Mn (2 at 2.82 and 4 at 2.84 Å)", "Zn3": "4 Zn (2 at 2.50 and 2 at 2.80 Å), 5 Ag (1 at 2.69 and 4 at 2.78 Å) and 2 Mn at 2.85 Å"}, "lowest_mixture_of_other_formulas": [{"formula": "MnZn3", "space_group": "Pm-3m", "share_of_atoms": 0.4, "formation_energy_eV_per_atom": -0.101, "structure_is_from": "the Materials Project"}, {"formula": "Ag2Zn", "space_group": "P-62m", "share_of_atoms": 0.3, "formation_energy_eV_per_atom": -0.038, "structure_is_from": "Alexandria"}, {"formula": "MnZn2", "space_group": "P6_3/mmc", "share_of_atoms": 0.3, "formation_energy_eV_per_atom": -0.105, "structure_is_by_analogy": true}], "energy_above_that_mixture_meV_per_atom": 7}, "structure": {"cell": {"a": 2.801, "b": 24.95, "c": 4.252}, "sites": [["Mn", "4c", 0, 0.0742, 0.25], ["Ag", "4c", 0, 0.7818, 0.25], ["Zn", "4c", 0, 0.3788, 0.25], ["Zn", "4c", 0, 0.4763, 0.25], ["Zn", "4c", 0, 0.6738, 0.25]], "relaxed_in": "r²SCAN", "before_relaxation": {"source": "a calculated one from the Alexandria database", "space_group": "Cmcm", "cell": {"a": 2.802, "b": 25.12, "c": 4.293}, "sites": [["Mn", "4c", 0, 0.0736, 0.25], ["Ag", "4c", 0, 0.7816, 0.25], ["Zn", "4c", 0, 0.3798, 0.25], ["Zn", "4c", 0, 0.4766, 0.25], ["Zn", "4c", 0, 0.6724, 0.25]]}}, "run_times": {"relaxation_and_ground_state": ["The learned potential PET-OMat, first guess at the structure, which DFT may not use (10 atoms): 10 s on 4 vCPUs (AMD EPYC).", "r²SCAN single point (10 atoms, 80 k-points, spin-polarised): 13 s on 4 vCPUs (AMD EPYC).", "r²SCAN single point, 14 runs (spin-polarised): from 8 s (10 atoms, 360 k-points, light settings) to 87 s (40 atoms, 160 k-points, light settings) on 16 vCPUs, summing to 5.9 min.", "r²SCAN relaxation, 3 runs (spin-polarised): from 19 s (10 atoms, 405 k-points, 5 steps) to 63 s (20 atoms, 360 k-points, 5 steps) on 16 vCPUs (AMD EPYC), summing to 1.8 min.", "r²SCAN single point with band energies (20 atoms, 360 k-points, bands at 170 k-points, spin-polarised): 60 s on 16 vCPUs (AMD EPYC).", "Together these used 2.4 vCPU-hours."]}}